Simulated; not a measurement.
{"formula": "V4O7F5", "space_group": "P1", "property": "magnetic ground state among collinear orders", "method": {"name": "r²SCAN+U (U = 1 eV on V)", "program": "dft", "known_error": "On oxides and halides with a U in our tests, it told rightly whether a magnet has a net moment or is an antiferromagnet in 158 of 184, missed measured ordered moments by 0.3 μB on average, and gave an order to 10 of 11 that really have none. Its competing phases and elements may have used any of our builds. Put on one zero, their energies agreed within 0.13 meV per atom in nine of ten, but about one magnetic run in fifty ended in another state."}, "notes": ["The moments are spins alone, and a site's is that within a sphere whose radius is about 0.4 of its atom's shortest bond.", "A label such as V3 counts that element's sites, in the structure's order.", "A U can give moments to a compound with one d electron that really has none, as it does the metal SrVO₃, and VO₂, whose ions really pair."], "caution": "Some of these results are doubtful; see the notes after them.", "values": {"magnetic_order": "antiferromagnetic", "kind_of_order_is_decided_in_this_method": true, "net_moment_μB_per_formula_unit": 0.0, "site_moments_μB": {"V3": [0.09, -0.09], "V4": [0.65, -0.65], "O2": [0.05, -0.05], "O6": [0.11, -0.11]}, "list_of_orders": [{"order": "the ground state's order (spins opposed in all of the V4–V4 pairs at 5.11 Å, none at 5.22 Å, all at 5.25 Å and all at 8.89 Å)", "energy_meV_per_magnetic_atom": -7.8}, {"order": "spins opposed in all of the V4–V4 pairs at 5.11 Å, none at 5.22 Å, all at 5.25 Å and none at 8.89 Å", "energy_meV_per_magnetic_atom": -7.8}, {"order": "spins opposed in none of the V4–V4 pairs at 5.11 Å, all at 5.22 Å, all at 5.25 Å and all at 8.89 Å", "energy_meV_per_magnetic_atom": -7.5}, {"order": "spins opposed in none of the V4–V4 pairs at 5.11 Å, all at 5.22 Å, all at 5.25 Å and none at 8.89 Å", "energy_meV_per_magnetic_atom": -7.5}, {"order": "parallel spins", "energy_meV_per_magnetic_atom": 0}]}, "structure": {"cell": {"a": 5.224, "b": 5.113, "c": 8.916, "alpha": 74.81, "beta": 72.62, "gamma": 60.97}, "sites": [["V", "1a", 0, 0, 0], ["V", "1a", 0.211, 0.2252, 0.2392], ["V", "1a", 0.4349, 0.4409, 0.5109], ["V", "1a", 0.7147, 0.678, 0.7599], ["O", "1a", 0.0694, 0.0297, 0.1846], ["O", "1a", 0.119, 0.4902, 0.6374], ["O", "1a", 0.1489, 0.5177, 0.1079], ["O", "1a", 0.3389, 0.9211, 0.8924], ["O", "1a", 0.4092, 0.3369, 0.3584], ["O", "1a", 0.5735, 0.5469, 0.6778], ["O", "1a", 0.8046, 0.3617, 0.9384], ["F", "1a", 0.3387, 0.8379, 0.4325], ["F", "1a", 0.6059, -0.0161, 0.1469], ["F", "1a", 0.6725, 0.0424, 0.6029], ["F", "1a", 0.8792, 0.3881, 0.3965], ["F", "1a", 0.8929, 0.8542, 0.8656]], "relaxed_in": "r²SCAN+U (U = 1 eV on V)", "starting_structure": "a calculated one from the Alexandria database"}, "ground_state": {"method": "r²SCAN+U", "program": "dft", "energy_above_hull_meV_per_atom": 5}, "notes_on_the_results": {"notes": ["By their coarse meshes of k-points, the list's energies can be several meV off.", "Spins are opposed in all of the V4–V4 pairs at 5.11 Å and in none at 5.22 Å. The spins form alternating (011) layers, 4.2 Å apart.", "This is the lowest state found from nine collinear starts. The list's distances and energies, per magnetic atom, are from rougher runs with fewer k-points, on the structure relaxed from parallel spins. With the full k-points, and relaxed only where that promised a gain, this state lies 7.8 meV per magnetic atom below parallel spins. Relaxing this order promised next to no gain, so its structure is the one to which the parallel start relaxed. The list leaves out further states, from +0.1 up. The atoms that count as magnetic here are 1/4 of the V.", "The electrons with a U may settle in several states, and this is the lowest that a search found in this cell."]}}